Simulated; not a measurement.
{"formula": "Rb2CuHgBr6", "space_group": "P2_1/c", "property": "Bader charges", "method": {"name": "r²SCAN+U+rVV10 (U = 3 eV on Cu), with Bader's analysis of the density", "program": "our DFT code", "known_error": "In our tests on over 100 crystals, our DFT code's and VASP's mean charges of an element differed by 0.01 e in the median, and by about 0.3 e at most, in perchlorates, where our DFT code's match a calculation with all the electrons."}, "notes": ["Sites are numbered by element in the order of the structure's list, and are given only where an element's atoms differ by 0.05 e or more.", "A Bader charge is not an oxidation state: in a salt it's usually smaller, and in an alloy it also counts how the atoms share the space.", "Our own script averages the atoms' charges, and gives any maximum of the density on a bond between two like atoms of a non-metal or metalloid to those atoms.", "The values leave out spin–orbit coupling.", "The remaining notes are on the crystal's structure and ground state.", "In our tests on five chlorides and bromides, the gap in r²SCAN with a U was up to 1.5 eV too narrow.", "r²SCAN+U+rVV10 can choose the wrong magnetic order, or give one to a crystal that really has none."], "values": {"mean_charges_e": {"Rb": 0.87, "Cu": 0.79, "Hg": 0.71, "Br": -0.54}, "charges_of_unlike_sites_e": {"Br1": -0.58, "Br2": -0.58, "Br3": -0.46}, "mean_basin_volumes_Å3": {"Rb": 29.5, "Cu": 12.4, "Hg": 22.1, "Br": 36.7}}, "structure": {"cell": {"a": 7.95, "b": 7.326, "c": 13.062, "beta": 124.39}, "sites": [["Rb", "4e", 0.2386, -0.0219, 0.7474], ["Cu", "2a", 0, 0, 0], ["Hg", "2d", 0.5, 0, 0.5], ["Br", "4e", 0.1695, 0.5012, 0.7244], ["Br", "4e", 0.2086, 0.2403, 0.5192], ["Br", "4e", 0.3366, 0.7309, 0.5297]], "relaxed_in": "r²SCAN+U+rVV10 (U = 3 eV on Cu)", "starting_structure": "a calculated one from the Alexandria database"}, "ground_state": {"method": "r²SCAN+U+rVV10", "program": "our DFT code", "energy_above_hull_meV_per_atom": 11, "magnetic_order": "antiferromagnetic"}, "run_times": {"this_property": ["Our DFT code, r²SCAN+U+rVV10 single point with Bader charges (40 atoms, 32 k-points, spin-polarised): 2.1 min on 16 vCPUs (Intel Xeon)."]}}